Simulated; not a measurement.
{"formula": "SrMg2Ga2N4", "space_group": "Cm", "property": "Seebeck coefficient against doping and temperature", "of": {"carriers": "electrons"}, "method": {"name": "Boltzmann equation at a constant relaxation time, on HSE06's bands with spin–orbit coupling, as our own script fitted them to its levels and r²SCAN's", "program": "The DFT code and BoltzTraP2 26.3.1", "known_error": "In our only tests with gaps over 1 eV in r²SCAN, on three oxides and TiCoSb, whose gaps reach 2.2 eV, it fell short of all 14 measured coefficients, typically by a third."}, "notes": ["BoltzTraP2 interpolated the bands from 320 k-points that symmetry leaves distinct, and misses further points near the edges by about 2 meV.", "Each mass is that of one parabolic band with as many electrons and the same conductivity or Seebeck coefficient.", "The values without an axis are for grains of all orientations side by side. In so low a symmetry the axes are the conductivity's principal ones, which are found anew at each doping and temperature.", "While one sign of carrier conducts, the coefficient depends on how the relaxation time changes with energy, and not on its length. The second set of values has scattering in proportion to the density of states, which in doped crystals missed measurements by more, nearly always falling short, and sometimes had the wrong sign.", "The highest power factor is sought among the dopings of 10¹⁷ to 10²¹ per cm³ that give the coefficient the carriers' own sign, and leave the Fermi level within 0.5 eV of the gap.", "Doping only moves the Fermi level in the static crystal's bands, which is crude at 10²¹ per cm³. Phonon drag and polarons are left out, and whether the crystal can be so doped or so heated isn't calculated.", "The remaining notes are on the crystal's structure and ground state.", "The gap in r²SCAN is typically 20 to 30% too narrow, by our tests."], "caution": "Some of these results are doubtful; see the notes after them.", "structure": {"cell": {"a": 11.745, "b": 3.339, "c": 8.31, "beta": 134.86}, "sites": [["Sr", "2a", 0, 0, 0], ["Mg", "2a", 0.1823, 0, 0.5488], ["Mg", "2a", 0.6424, 0, 0.8178], ["Ga", "2a", 0.3727, 0, 0.1779], ["Ga", "2a", 0.8181, 0, 0.4563], ["N", "2a", 0.2605, 0, 0.8577], ["N", "2a", 0.4048, 0, 0.6373], ["N", "2a", 0.5976, 0, 0.3474], ["N", "2a", 0.785, 0, 0.1925]], "relaxed_in": "r²SCAN", "starting_structure": "a calculated one from the Materials Project"}, "values": {"net_doping_per_cm3": [1e+18, 1e+19, 1e+20, 1e+21], "seebeck_coefficient_microvolt_per_K": {"300 K": [-304, -129, -34, null], "600 K": [-395, -206, -67, null], "900 K": [-450, -256, -98, null]}, "seebeck_coefficient_with_scattering_by_density_of_states_microvolt_per_K": {"300 K": [-255, -91, -16, null], "600 K": [-342, -158, -34, null], "900 K": [-394, -203, -54, null]}, "seebeck_coefficient_by_axis_microvolt_per_K": {"best conducting": {"300 K": [-305, -129, -35, null], "600 K": [-395, -206, -68, null], "900 K": [-451, -258, -99, null]}, "second": {"300 K": [-304, -129, -34, null], "600 K": [-394, -205, -67, null], "900 K": [-449, -256, -97, null]}, "third": {"300 K": [-304, -128, -34, null], "600 K": [-394, -205, -67, null], "900 K": [-449, -255, -96, null]}}, "conductivity_over_relaxation_time_1e18_per_ohm_m_s": {"300 K": [0.12, 1.2, 9.9, null], "600 K": [0.11, 1.1, 9.7, null], "900 K": [0.11, 1.1, 9.4, null]}, "conductivity_over_relaxation_time_by_axis_1e18_per_ohm_m_s": {"best conducting": {"300 K": [0.13, 1.2, 10, null], "600 K": [0.12, 1.2, 10, null], "900 K": [0.11, 1.1, 10, null]}, "second": {"300 K": [0.12, 1.2, 9.9, null], "600 K": [0.11, 1.1, 9.7, null], "900 K": [0.11, 1.1, 9.5, null]}, "third": {"300 K": [0.11, 1.1, 9.2, null], "600 K": [0.11, 1.0, 9.0, null], "900 K": [0.1, 1.0, 8.8, null]}}, "fermi_level_above_the_conduction_band_bottom_eV": {"300 K": [-0.02, 0.06, 0.31, null], "600 K": [-0.11, 0.03, 0.3, null], "900 K": [-0.21, -0.02, 0.28, null]}, "conductivity_mass_in_electron_masses": {"300 K": [0.24, 0.24, 0.29, null], "600 K": [0.25, 0.25, 0.29, null], "900 K": [0.26, 0.26, 0.3, null]}, "seebeck_mass_in_electron_masses": {"300 K": [0.23, 0.23, 0.25, null], "600 K": [0.23, 0.23, 0.25, null], "900 K": [0.24, 0.24, 0.25, null]}, "highest_power_factor_over_relaxation_time_1e10_W_per_m_K2_s": {"300 K": 1.9, "600 K": 5.3, "900 K": 9.5}, "doping_at_that_power_factor_per_cm3": {"300 K": 9e+18, "600 K": 3e+19, "900 K": 5e+19}, "seebeck_coefficient_at_that_power_factor_microvolt_per_K": {"300 K": -134, "600 K": -135, "900 K": -138}, "gap_of_these_bands_eV": 2.98}, "ground_state": {"method": "r²SCAN", "program": "dft", "energy_above_hull_meV_per_atom": 0, "magnetic_order": "none"}, "notes_on_the_results": {"notes": ["The bands are r²SCAN's, corrected by a fit to HSE06's own levels at 52 k-points. Near the edges the fit misses a point that is left out of it by about 4 meV, on average.", "The bands have a gap of 2.98 eV, against a gap of 2.30 eV in r²SCAN with spin–orbit coupling.", "Within 0.3 eV of their bottom, the conduction bands have minima at Γ (one valley).", "A null Seebeck coefficient at one doping is where the Fermi level would lie over 0.5 eV beyond the gap, which wasn't calculated."]}, "run_times": {"this_property": ["r²SCAN+SOC single point with band energies, 6 runs (9 atoms, 81 k-points): from 12 s (bands at 18 k-points) to 27 s (bands at 94 k-points) on 16 vCPUs (Intel Xeon), summing to 1.8 min.", "Gaussian-process model of a hybrid's correction to the bands, 3 runs: 2 to 3 s each on 4 vCPUs (AMD EPYC), summing to 8 s.", "HSE06+SOC single point with band energies, 2 runs (9 atoms, 60 k-points, light settings): 90 s (bands at 14 k-points) and 3.6 min (bands at 18 k-points) on 16 vCPUs (Intel Xeon).", "BoltzTraP2, band interpolation and Boltzmann transport (9 atoms, 14 bands, 320 irreducible k-points): 13 s on 4 vCPUs (AMD EPYC).", "BoltzTraP2, band interpolation and search for valleys (9 atoms, 14 bands, 320 irreducible k-points): 10 s on 4 vCPUs (AMD EPYC).", "Together these used 1.9 vCPU-hours."]}}